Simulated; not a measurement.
{"formula": "CsBe2(BO3)F2", "space_group": "R32", "property": "lattice thermal conductivity", "of": {"temperature_K": 600}, "method": {"name": "the phonons' Boltzmann equation with three-phonon, four-phonon and isotope scattering, and wave-like tunnelling between branches, on forces from r²SCAN", "program": "The DFT code, phono3py 4.13 and FourPhonon 1.3, with our own scripts for the force constants", "known_error": "In our tests near 300 K, some in PBEsol, crystals that were too anharmonic for this method or had imaginary modes came out at 0.3 to 4 times the measured value."}, "notes": ["Wavevectors q are in the reciprocal axes of the conventional cell.", "The remaining notes are on the crystal's structure and ground state.", "The gap in r²SCAN is typically 20 to 30% too narrow, by our tests."], "caution": "Some of these results are doubtful; see the notes after them.", "structure": {"cell": {"a": 4.459, "c": 21.36}, "sites": [["Cs", "3a", 0, 0, 0], ["Be", "6c", 0, 0, 0.1925], ["B", "3b", 0, 0, 0.5], ["O", "9e", 0.3079, 0, 0.5], ["F", "6c", 0, 0, 0.2642]], "relaxed_in": "r²SCAN", "starting_structure": "a measured one from the Crystallography Open Database"}, "values": {"conductivity_W_per_m_K": null}, "ground_state": {"method": "r²SCAN", "program": "dft", "energy_above_hull_meV_per_atom": 0, "magnetic_order": "none"}, "notes_on_the_results": {"notes": ["The conductivity isn't settled, since at 600 K the calculated widths of its phonons are on average 8.2% of their frequencies, and we trust this perturbation theory only up to 8%. Without four-phonon scattering, whose calculated rates are unsure once they are so high, the mean width would be 4.8%. The fitted force constants give no imaginary phonon.", "The solution itself came to 1.94 W/(m K), as a mean over directions. That and the figures below may be far off, and count as no values. In our tests, crystals that were too anharmonic mostly came out at 0.4 to 0.9 times their measured conductivities, but CuI at 4 times. The force constants were fitted to the forces in 158 randomly displaced supercells, with Born charges found by perturbation theory with r²SCAN.", "By direction, the solution came to 2.50 W/(m K) in the plane of a and b, and 0.81 along c.", "The heat capacity is 2.58 MJ/(m³ K). In displacements as large as classical thermal motion's, the cubic forces are 20% of the harmonic ones. The strongest bonds set that figure, which says little of a loosely held atom. Over all the modes, most of which carry little heat, the phonons' widths are on average 8.2% of their frequencies, and would be 4.8% without four-phonon scattering. Four-phonon collisions make 31% of the scattering of those that carry the heat.", "Half of the heat is carried by phonons below 327 cm⁻¹, and nine tenths below 610, in a spectrum that reaches 1402 and whose widest gap runs from 1060 to 1295. Half is carried by free paths of over 1.9 nm, in modes that hold 7.5% of the heat capacity. Half is carried by phonons that are faster than 3.7 km/s, and half by those that live longer than 0.47 ps. These medians follow whichever modes still carry the heat, so more scattering can raise them. Those figures are of the mean over directions. In the worst one, half of the heat is carried by modes that hold 0.29% of the heat capacity, and the carriers' velocities have a median component that way of 1.7 km/s, and their lifetimes a median of 2.5 ps. In the best, those are 4.0%, 3.2 km/s and 0.45 ps.", "By frequency, in steps of 100 cm⁻¹ from zero, the shares of the heat are 23, 13, 9, 13, 11, 21, 5, 1 and 3%, with 2% above 900. By branch, counted from the lowest at each wavevector, the first 6 carry 7, 5, 8, 2, 2 and 3%, and the other 21 together 72%.", "These are the 8 modes with the largest shares of the heat on this mesh of 1,089 wavevectors, each with its number of equivalent wavevectors, its frequency, speed and lifetime, and their joint share: branch 3 at q = (0, 0, 1/3), ×2, 19 cm⁻¹, 3.7 km/s, 34 ps, 2.5%; branch 1 at q = (1/11, 0, 0), ×6, 19 cm⁻¹, 2.4 km/s, 8.7 ps, 1.2%; branch 1 at q = (0, 0, 1/3), ×2, 12 cm⁻¹, 2.3 km/s, 28 ps, 0.8%; branch 2 at q = (0, 0, 1/3), ×2, 14 cm⁻¹, 2.6 km/s, 18 ps, 0.6%; branch 2 at q = (1/11, 0, 0), ×6, 30 cm⁻¹, 2.4 km/s, 4.1 ps, 0.6%; branch 3 at q = (1/11, 0, 0), ×6, 42 cm⁻¹, 2.5 km/s, 3.2 ps, 0.5%; branch 8 at q = (1/11, 1/11, 1/3), ×12, 168 cm⁻¹, 8.2 km/s, 0.26 ps, 0.5%; branch 8 at q = (1/11, 1/11, 2/3), ×12, 166 cm⁻¹, 8.1 km/s, 0.27 ps, 0.5%. The modes nearest Γ also stand for the longer waves that the mesh misses, so their shares, and those of the lowest frequencies, depend on the mesh. The four-phonon rates are sampled at random, so the lifetime and share of a mode that is scattered mostly that way can be far off.", "It would be 47% higher without four-phonon scattering, the same with one isotope of each element, and 1% lower by relaxation times, which treat every collision as resisting the flow. Tunnelling between modes gives 24% of it, or 0.47 W/(m K), which is left out of the shares of the heat above. In grains of 100 nm, whose walls scatter every phonon, it is 1.87 W/(m K), or 96% as much. Of the heat in those grains, tunnelling aside, half is carried below 343 cm⁻¹ and nine tenths below 611, and the lowest three branches carry 19%. With the bulk crystal's tunnelling, the conductivity within such a grain is 2.46 W/(m K) along a, 2.46 along b and 0.70 along c. Tunnelling isn't calculated again for the mean values without four-phonon scattering, with one isotope of each element and in grains, but is held at 0.47 W/(m K).", "By the fitted force constants, the lowest optical mode at Γ is 70 cm⁻¹, moving the atoms mostly perpendicular to c, with 43% of its kinetic energy on O and 36% on Cs; and the lowest mode of the waves that double the cell, at q = (0, 1/2, 1), is 25 cm⁻¹, moving the atoms mostly along c, with 79% of its kinetic energy on Cs and 13% on F. Under 40 cm⁻¹ the fit can be off by tens of cm⁻¹, and can hide a weak instability.", "At 600 K its phonons are strongly damped. Heat then also shifts their frequencies, which is left out, and can change the value by a third or more.", "A separate calculation of its harmonic spectrum, by frozen waves, found no imaginary mode at its own wavevectors."]}, "run_times": {"this_property": ["Drawing of randomly displaced supercells: 2 s on 4 vCPUs (Intel Xeon).", "r²SCAN single point, 160 runs: from 7 s (27 atoms, 6 k-points) to 21 s (45 atoms, 2×2×2 k-mesh) on 4 vCPUs (AMD EPYC), summing to 36 min.", "r²SCAN single point, 2 runs (45 atoms, 12 k-points): 8 s each on 16 vCPUs (AMD EPYC).", "r²SCAN DFPT permittivity and Born charges with their ground state (9 atoms, 108 k-points, further k-points of its own for the field's response): 12 s on 4 vCPUs (AMD EPYC).", "phono3py and FourPhonon, phonon Boltzmann transport with three-phonon scattering and randomly sampled four-phonon processes, after a fit of force constants to given forces (9 atoms, 1,089 three-phonon q-points): 3.7 min on 16 vCPUs (AMD EPYC).", "Together these used 3.5 vCPU-hours."]}}